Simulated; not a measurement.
{"fragment": "Ta(CH3O)4", "formula": "TaC4H12O4", "covered_by": "O*, 15 in the cell, or 10.8 a nm²", "face": "Al₃Ta(110)", "about": "Part of a network of reactions for the thermal atomic layer deposition of Al3Ta on itself. The slab was cut from the crystal at rev-vdW-DF2's lattice (a = 3.846, c = 8.550 Å), and is 8.1 Å thick, with its lowest 57% of atoms held and Al outermost. In rev-vdW-DF2 it had the lowest surface energy of 23 endings of 9 low-index faces that aren't polar, each in its smallest cell, at chemical potentials midway between those of the film's equilibria with its two neighbouring solids. In rev-vdW-DF2's tests of this slab with Cl, CO and an adatom, a finer k-mesh than the energies' moved an energy of adsorption by up to 0.01 eV (0.7%), a wider cell (where the site was the same) by 0.01 eV (0.6%), and more held layers by 0.04 eV (2.3%), where the percentages are of those energies' mean size.", "method": "Plane-wave PAW DFT in our DFT code. rev-vdW-DF2 made the structures and vibrations, from starts that learned potentials proposed, and r²SCAN+rVV10, optB88-vdW and RPBE are single points on those structures. optB88-vdW is close kin to rev-vdW-DF2, so their agreement shows little. RPBE has no dispersion, so it binds large fragments too weakly, to the slab and to each other. A star marks what is adsorbed. Energies are electronic, with no zero-point energy unless they say so. PET-MAD ran with D3 dispersion. The slab is Al66Ta18, with its lowest 48 atoms held, in a cell of 1.40 nm² by 25 Å, with a dipole correction. Its k-mesh is 2×2 shifted for structures and 3×3 for energies, which are extrapolated from a Gaussian smearing of 0.2 eV. Each energy had a search for lower electronic states. rev-vdW-DF2's also tested for a magnet, and the other methods have spin only where it found one. In a bond or a structure the slab's atoms are marked (s) and the layer's (l), and z is from the slab's highest atom under the layer alone. Atoms count as bonded within 1.22 times the sum of their covalent radii plus 0.1 Å, and hollows of different stacking aren't told apart. Wavenumbers are with the slab held still, so by the reduced mass the stretch of a bond to one of its atoms is too low, by up to about half where that atom is much the lighter. The layer is held still too, so the stretch of a heavy atom's bond to one of its light atoms can be several times too low. The layer's copies are spectators, and whatever the equation names is added to them. Every structure has that same count, which stay whole on the slab but are arranged anew, and its energy is taken against the layer alone, as its own search arranged it, which needn't be the lowest way. What is added can squeeze the spectators into the rest of a small cell, which can cost more than on a wide face at this coverage. Only a metal atom that is added, bare or in a complex, may bond to spectators, and not if one of its ligands is their like. Any other bond to one counts as another species, and so as another step. Whether such a layer would form, or last at a process's temperature, isn't tested here.", "the_layer_alone_in_rev-vdW-DF2": {"copies_by_their_bonds": {"O to 2 Al and 1 Ta": 8, "O to 2 Al": 4, "O to 3 Al": 3}, "copies_under_a_slab_atom": 1}, "known_errors": ["Against 9 binding energies of H, O and small molecules on Ru, Rh and Ir, derived from measurements, the mean absolute error was 0.33 eV (29% of the mean size) in rev-vdW-DF2, 0.49 (43%) in r²SCAN+rVV10, 0.33 (29%) in optB88-vdW and 0.29 (25%) in RPBE. In rev-vdW-DF2, all of them were too strong. RPBE's error is mostly that of NH₃ and two alkanes, which it binds too weakly or not at all. In rev-vdW-DF2, 7 differences between them of over 0.2 eV (0.61 on average) were 25% off, and 100% had the right sign. So rev-vdW-DF2 missed our pass mark (0.2 eV and 25%, with differences under 50% off and 85% right in sign). Trends between faces are barely tested. No measured case had a halogen, a precursor or a large ligand, or was on Mo or a compound.", "In all 26 whole reactions that were checked against tabulated enthalpies (of metal halides, carbonyls and RuO₄), all four methods put the way from the gaseous precursor to the film too far uphill, by a mean 1.6 to 1.9 eV a molecule (47% to 57% of the mean size). Their spread doesn't show this error, and how it's shared among the steps is unknown.", "That check is of clean faces. Among spectators only two values were checked, water's binding among O on Ru and CO's barrier to burning among O on Rh (with 0.44 of a layer, against the measured 0.5), and the mean absolute error was 0.18 eV (20% of the mean size) in rev-vdW-DF2, 0.33 (37%) in r²SCAN+rVV10, 0.18 (21%) in optB88-vdW and 0.27 (30%) in RPBE. These are too few for a pass.", "A lower arrangement may exist. A fragment that is no step's reactant has seldom had such a start.", "Of 161 random states and tops on covered faces, a search twice as long from another seed found one lower by over 0.1 eV for 29 (18%), by 1.12 eV at most, and only a higher one for 25. It found one for 1 of the 2 that had none.", "In 14 random cases with no spin in the narrower cells, VASP's r²SCAN+rVV10 gave the saddles' heights over their two ends within 0.008 eV of this program's on average (1.0% of their mean size), and 0.04 eV at worst."], "search": "The learned potential PET-MAD relaxed 124 starts, and then 96 changes to the lowest. Some were set aside, as it broke up (9 starts); one of the slab's atoms left its site (3 starts); two spectators came within bonding distance (3 starts). Another learned potential relaxed the lowest again. DFT relaxed 2 of the proposed structures.", "reaction": "Ta(solid) + 4 CH4(g) + 4 H2O(g) → Ta(CH3O)4* + 6 H2(g)", "its_energy_eV": {"covered": {"r²SCAN+rVV10": -1.76, "optB88-vdW": -2.23, "RPBE": 1.56, "signs": "differ, but only by RPBE's"}, "clean": {"rev-vdW-DF2": -1.11, "r²SCAN+rVV10": -1.06, "optB88-vdW": -1.65, "RPBE": 1.62}}, "rise_from_the_clean_face_eV": {"rev-vdW-DF2": -0.46, "r²SCAN+rVV10": -0.7, "optB88-vdW": -0.59, "RPBE": -0.06, "range": "0.64 eV, 141% of their mean size (0.24 eV without RPBE)", "signs": "agree"}, "in_rev-vdW-DF2": {"bonded": "Ta to 4 Al and 1 Ta; O to 1 Al (×4)", "bonded_on_the_clean_face": "Ta to 4 Al and 1 Ta; O to 1 Al (×4)", "bonds_to_the_slab_Å": {"Ta1–Ta(s)": [2.79], "Ta1–Al(s)": [2.8, 2.82, 2.84, 2.86], "O6–Al(s)": [1.92], "O11–Al(s)": [1.91], "O16–Al(s)": [1.94], "O21–Al(s)": [1.94]}, "own_bonds_Å": {"Ta1–O6": 2.01, "C2–O6": 1.44, "Ta1–O11": 2.02, "C7–O11": 1.44, "Ta1–O16": 1.98, "C12–O16": 1.44, "Ta1–O21": 2.02, "C17–O21": 1.45}, "bader_charge_e": -1.41, "bader_charges_e": {"Ta1": 1.38, "C2": 0.46, "O6": -1.28, "C7": 0.46, "O11": -1.29, "C12": 0.46, "O16": -1.28, "C17": 0.45, "O21": -1.27}, "work_function_eV": {"the_layer_alone": 5.2, "with_it": 3.52}, "to_the_nearest_spectators_Å": ["O16–O(l) 2.63", "O21–O(l) 2.66", "H14–O(l) 2.66"]}, "doubts": ["Some of these results are doubtful; see the notes after them."], "notes_on_the_results": {"doubts": ["Ta(CH3O)4*, with the layer, moves an atom of the slab by about 0.83 Å, so it doesn't simply lie on the face as that was cut."]}, "run_times": ["a search for a fragment's layers with the learned potential PET-MAD (117 atoms): 8,488 s on 16 vCPUs (AMD EPYC).", "anneals by molecular dynamics, and relaxations with a learned potential, and not DFT (99 atoms): 135 s on one shared H100.", "relaxations with a learned potential, and not DFT, 2 runs (99 to 120 atoms): 1 to 2 s each on one shared H100.", "rev-vdW-DF2 relaxation of a slab in our DFT code, 7 runs (99 to 120 atoms): 109 to 357 s each on 16 vCPUs (AMD EPYC).", "rev-vdW-DF2 single point on a slab in our DFT code, with a search for lower electronic states, 6 runs (99 to 120 atoms): 36 to 376 s each on 16 vCPUs (AMD EPYC, Intel Xeon).", "a search for a fragment's poses with the learned potential PET-MAD (105 atoms): 1,179 s on 16 vCPUs (AMD EPYC).", "a search for a fragment's poses among spectators with the learned potential PET-MAD (120 atoms): 1,572 s on 16 vCPUs (Intel Xeon).", "r²SCAN+rVV10 single point on a slab in our DFT code, with a search for lower electronic states, 3 runs (99 to 120 atoms): 213 to 530 s each on 16 vCPUs (AMD EPYC, Intel Xeon).", "optB88-vdW single point on a slab in our DFT code, with a search for lower electronic states, 3 runs (99 to 120 atoms): 43 to 124 s each on 16 vCPUs (AMD EPYC, Intel Xeon).", "RPBE single point on a slab in our DFT code, with a search for lower electronic states, 3 runs (99 to 120 atoms): 39 to 144 s each on 16 vCPUs (AMD EPYC, Intel Xeon).", "rev-vdW-DF2 force constants of an adsorbate by finite differences in our DFT code, 4 runs (120 atoms): 508 to 2,135 s each on 16 vCPUs (AMD EPYC, Intel Xeon)."]}